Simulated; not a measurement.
{"material": "amorphous Ga₁O₀.₉₁N₀.₃₉ on 4H-SiC", "family": "amorphous insulators on GaN and silicon carbide", "design": {"channel": "4H-SiC", "host": "Ga", "guest": null, "share": 0.4, "nitrogen": 0.3}, "what": "one periodic stack of amorphous Ga₁O₀.₉₁N₀.₃₉ and 4H-SiC(0001), with two interfaces", "formula": "Ga54C120H24N24O57Si120", "method": "Quenched from the melt with the learned potential PET-MAD, and partly relaxed in r²SCAN with the channel's inner planes held. The barriers use this stack's line-up, HSE06 edges for the channel, and dielectric-dependent PBE0 edges for the vibrating glass. The channel is two mirrored halves, whose backs are capped with hydrogen and face each other across a gap.", "check_against_measurements": {"summary": "Barriers for holes were compared with 18 photoemission values from three groups, mostly of simple oxides on GaN. A change of insulator within one group's values was 0.63 eV off, against 1.03 eV for predicting no change, but among the metal oxides alone it was hardly better than predicting no change. Barriers for electrons failed the same check (1.6 eV off, no better than no change), and oxynitrides, the interface's own dipole and the other properties are unchecked.", "properties": {"barrier for holes": {"bar": "missed, with an error in a change of 0.63 eV, where 0.5 was allowed and predicting no change gives 1.03", "least_change_taken_as_resolved": "0.65 eV"}}, "failed": {"barrier for electrons": "an error in a change of 1.63 eV, against a bar of 0.50 and 1.60 for predicting no change"}}, "known_limit": "Against 12 measured cases on GaN and SiC, ten of this method's conduction edges were within about 0.8 eV, as often high as low. MgO's was about 3 eV too low, and that of an oxide of Al and Ti 1.5 eV too high. So a change in the barrier for electrons between insulators was no better than predicting none.", "caveats": ["By our own rule, a cell is partly crystallised if its cations' strongest Bragg peak is over half a perfect crystal's. Glassy ones have 0.15 to 0.4 of it, and some lie between.", "The hybrid's gaps of these glasses can miss those of real films by about 2 eV either way. Silica's is 9.9 eV against a measured 8.9 (Afanas'ev and Stesmans, 2000), and MgO's barriers on GaN are 2.3 eV for holes and 0.1 for electrons, against a measured 1.2 and 2.8 (Supardan and colleagues, 2019)."], "quench_ps": 13.8, "partly_crystallised": false, "strongest_bragg_peak_of_the_cations": 0.206, "barriers_ev": {"electrons": -1.71, "holes": 1.904}, "r2scan_gap_at_one_k_point_ev": 0.634, "largest_force_left_ev_angstrom": 0.132, "structure_from_learned_potential": {"lattice_angstrom": [[9.228, 5.328, 0.0], [-9.228, 5.328, 0.0], [0.0, 0.0, 47.515]], "sites_fractional": [["Si", 0.0016, 0.5073, 0.5765], ["Si", 0.1653, 0.8399, 0.5776], ["Si", 0.0025, 0.0018, 0.5772], ["Si", 0.1658, 0.3409, 0.5788], ["Si", 0.3361, 0.6747, 0.5769], ["Si", 0.3381, 0.1807, 0.5773], ["Si", 0.5057, 0.5119, 0.5771], ["Si", 0.6731, 0.8441, 0.5751], ["Si", 0.4991, 0.0056, 0.5775], ["Si", 0.6692, 0.3389, 0.5762], ["Si", 0.8339, 0.6688, 0.5731], ["Si", 0.8394, 0.1771, 0.5775], ["C", 0.1702, 0.6751, 0.5642], ["C", 0.3335, 0.0075, 0.5644], ["C", 0.1671, 0.1725, 0.5644], ["C", 0.336, 0.5068, 0.5645], ["C", 0.5025, 0.8402, 0.5636], ["C", 0.5043, 0.3438, 0.5635], ["C", 0.6686, 0.6745, 0.5625], ["C", 0.8386, 0.0081, 0.5635], ["C", 0.667, 0.1702, 0.5643], ["C", 0.8343, 0.5024, 0.5621], ["C", 0.0014, 0.8369, 0.5627], ["C", 0.0033, 0.3417, 0.5632], ["Si", 0.1675, 0.6681, 0.5241], ["Si", 0.3331, 0.0013, 0.5243], ["Si", 0.1664, 0.1677, 0.5245], ["Si", 0.3334, 0.5007, 0.5243], ["Si", 0.5001, 0.8346, 0.5238], ["Si", 0.5003, 0.3351, 0.5239], ["Si", 0.6662, 0.6675, 0.5232], ["Si", 0.8347, 0.0018, 0.5238], ["Si", 0.6665, 0.167, 0.5242], ["Si", 0.8334, 0.4995, 0.5231], ["Si", 0.001, 0.8345, 0.5234], ["Si", 0.0008, 0.3345, 0.524], ["C", 0.1667, 0.5, 0.5106], ["C", 0.3333, 0.8333, 0.5106], ["C", 0.1667, 1.0, 0.5106], ["C", 0.3333, 0.3333, 0.5106], ["C", 0.5, 0.6667, 0.5106], ["C", 0.5, 0.1667, 0.5106], ["C", 0.6667, 0.5, 0.5106], ["C", 0.8333, 0.8333, 0.5106], ["C", 0.6667, 1.0, 0.5106], ["C", 0.8333, 0.3333, 0.5106], ["C", 0.0, 0.6667, 0.5106], ["C", 0.0, 0.1667, 0.5106], ["Si", 0.1667, 0.5, 0.4708], ["Si", 0.3333, 0.8333, 0.4708], ["Si", 0.1667, 1.0, 0.4708], ["Si", 0.3333, 0.3333, 0.4708], ["Si", 0.5, 0.6667, 0.4708], ["Si", 0.5, 0.1667, 0.4708], ["Si", 0.6667, 0.5, 0.4708], ["Si", 0.8333, 0.8333, 0.4708], ["Si", 0.6667, 1.0, 0.4708], ["Si", 0.8333, 0.3333, 0.4708], ["Si", 0.0, 0.6667, 0.4708], ["Si", 0.0, 0.1667, 0.4708], ["C", 0.1667, 0.6667, 0.4575], ["C", 0.3333, 0.0, 0.4575], ["C", 0.1667, 0.1667, 0.4575], ["C", 0.3333, 0.5, 0.4575], ["C", 0.5, 0.8333, 0.4575], ["C", 0.5, 0.3333, 0.4575], ["C", 0.6667, 0.6667, 0.4575], ["C", 0.8333, 0.0, 0.4575], ["C", 0.6667, 0.1667, 0.4575], ["C", 0.8333, 0.5, 0.4575], ["C", 0.0, 0.8333, 0.4575], ["C", 0.0, 0.3333, 0.4575], ["Si", 0.1667, 0.6667, 0.4178], ["Si", 0.3333, 0.0, 0.4178], ["Si", 0.1667, 0.1667, 0.4178], ["Si", 0.3333, 0.5, 0.4178], ["Si", 0.5, 0.8333, 0.4178], ["Si", 0.5, 0.3333, 0.4178], ["Si", 0.6667, 0.6667, 0.4178], ["Si", 0.8333, 0.0, 0.4178], ["Si", 0.6667, 0.1667, 0.4178], ["Si", 0.8333, 0.5, 0.4178], ["Si", 0.0, 0.8333, 0.4178], ["Si", 0.0, 0.3333, 0.4178], ["C", 1.0, 0.5, 0.4046], ["C", 0.1667, 0.8333, 0.4046], ["C", 0.0, 0.0, 0.4046], ["C", 0.1667, 0.3333, 0.4046], ["C", 0.3333, 0.6667, 0.4046], ["C", 0.3333, 0.1667, 0.4046], ["C", 0.5, 0.5, 0.4046], ["C", 0.6667, 0.8333, 0.4046], ["C", 0.5, 1.0, 0.4046], ["C", 0.6667, 0.3333, 0.4046], ["C", 0.8333, 0.6667, 0.4046], ["C", 0.8333, 0.1667, 0.4046], ["Si", 1.0, 0.5, 0.3648], ["Si", 0.1667, 0.8333, 0.3648], ["Si", 0.0, 0.0, 0.3648], ["Si", 0.1667, 0.3333, 0.3648], ["Si", 0.3333, 0.6667, 0.3648], ["Si", 0.3333, 0.1667, 0.3648], ["Si", 0.5, 0.5, 0.3648], ["Si", 0.6667, 0.8333, 0.3648], ["Si", 0.5, 1.0, 0.3648], ["Si", 0.6667, 0.3333, 0.3648], ["Si", 0.8333, 0.6667, 0.3648], ["Si", 0.8333, 0.1667, 0.3648], ["C", 0.1667, 0.6667, 0.3515], ["C", 0.3333, 0.0, 0.3515], ["C", 0.1667, 0.1667, 0.3515], ["C", 0.3333, 0.5, 0.3515], ["C", 0.5, 0.8333, 0.3515], ["C", 0.5, 0.3333, 0.3515], ["C", 0.6667, 0.6667, 0.3515], ["C", 0.8333, 0.0, 0.3515], ["C", 0.6667, 0.1667, 0.3515], ["C", 0.8333, 0.5, 0.3515], ["C", 0.0, 0.8333, 0.3515], ["C", 0.0, 0.3333, 0.3515], ["H", 0.1667, 0.6667, 0.329], ["H", 0.3333, 0.0, 0.329], ["H", 0.1667, 0.1667, 0.329], ["H", 0.3333, 0.5, 0.329], ["H", 0.5, 0.8333, 0.329], ["H", 0.5, 0.3333, 0.329], ["H", 0.6667, 0.6667, 0.329], ["H", 0.8333, 0.0, 0.329], ["H", 0.6667, 0.1667, 0.329], ["H", 0.8333, 0.5, 0.329], ["H", 0.0, 0.8333, 0.329], ["H", 0.0, 0.3333, 0.329], ["Si", 0.9977, 0.4981, 0.0014], ["Si", 0.1649, 0.8321, 0.0], ["Si", 0.003, 0.9994, 0.9981], ["Si", 0.1611, 0.334, 0.0001], ["Si", 0.3333, 0.6681, 0.0002], ["Si", 0.3359, 0.1695, 0.9984], ["Si", 0.4978, 0.4986, 0.9988], ["Si", 0.6646, 0.8297, 0.9987], ["Si", 0.4997, 0.9963, 0.0003], ["Si", 0.6709, 0.3324, 0.9995], ["Si", 0.8326, 0.6663, 0.0], ["Si", 0.8314, 0.1627, 0.9984], ["C", 0.1664, 0.6667, 0.0134], ["C", 0.3326, 0.0005, 0.0122], ["C", 0.1684, 0.1684, 0.0124], ["C", 0.3317, 0.5003, 0.0129], ["C", 0.4994, 0.8315, 0.0137], ["C", 0.5017, 0.3331, 0.0124], ["C", 0.6642, 0.6642, 0.0129], ["C", 0.8343, 0.9974, 0.0118], ["C", 0.6658, 0.1638, 0.0132], ["C", 0.8327, 0.4994, 0.0139], ["C", 0.0004, 0.8333, 0.0132], ["C", 0.9955, 0.3303, 0.0135], ["Si", 0.1667, 0.667, 0.0531], ["Si", 0.3332, 0.0006, 0.0525], ["Si", 0.1671, 0.1669, 0.0523], ["Si", 0.3334, 0.5002, 0.0527], ["Si", 0.5002, 0.833, 0.053], ["Si", 0.5002, 0.3332, 0.0524], ["Si", 0.6659, 0.6661, 0.0525], ["Si", 0.8337, 0.9995, 0.052], ["Si", 0.6667, 0.1662, 0.0527], ["Si", 0.8328, 0.4997, 0.0531], ["Si", 0.0001, 0.8336, 0.0527], ["Si", 0.9988, 0.3322, 0.0529], ["C", 0.1667, 0.5, 0.0661], ["C", 0.3333, 0.8333, 0.0661], ["C", 0.1667, 1.0, 0.0661], ["C", 0.3333, 0.3333, 0.0661], ["C", 0.5, 0.6667, 0.0661], ["C", 0.5, 0.1667, 0.0661], ["C", 0.6667, 0.5, 0.0661], ["C", 0.8333, 0.8333, 0.0661], ["C", 0.6667, 1.0, 0.0661], ["C", 0.8333, 0.3333, 0.0661], ["C", 0.0, 0.6667, 0.0661], ["C", 0.0, 0.1667, 0.0661], ["Si", 0.1667, 0.5, 0.106], ["Si", 0.3333, 0.8333, 0.106], ["Si", 0.1667, 1.0, 0.106], ["Si", 0.3333, 0.3333, 0.106], ["Si", 0.5, 0.6667, 0.106], ["Si", 0.5, 0.1667, 0.106], ["Si", 0.6667, 0.5, 0.106], ["Si", 0.8333, 0.8333, 0.106], ["Si", 0.6667, 1.0, 0.106], ["Si", 0.8333, 0.3333, 0.106], ["Si", 0.0, 0.6667, 0.106], ["Si", 0.0, 0.1667, 0.106], ["C", 0.1667, 0.6667, 0.1193], ["C", 0.3333, 0.0, 0.1193], ["C", 0.1667, 0.1667, 0.1193], ["C", 0.3333, 0.5, 0.1193], ["C", 0.5, 0.8333, 0.1193], ["C", 0.5, 0.3333, 0.1193], ["C", 0.6667, 0.6667, 0.1193], ["C", 0.8333, 0.0, 0.1193], ["C", 0.6667, 0.1667, 0.1193], ["C", 0.8333, 0.5, 0.1193], ["C", 0.0, 0.8333, 0.1193], ["C", 0.0, 0.3333, 0.1193], ["Si", 0.1667, 0.6667, 0.159], ["Si", 0.3333, 0.0, 0.159], ["Si", 0.1667, 0.1667, 0.159], ["Si", 0.3333, 0.5, 0.159], ["Si", 0.5, 0.8333, 0.159], ["Si", 0.5, 0.3333, 0.159], ["Si", 0.6667, 0.6667, 0.159], ["Si", 0.8333, 0.0, 0.159], ["Si", 0.6667, 0.1667, 0.159], ["Si", 0.8333, 0.5, 0.159], ["Si", 0.0, 0.8333, 0.159], ["Si", 0.0, 0.3333, 0.159], ["C", 1.0, 0.5, 0.1721], ["C", 0.1667, 0.8333, 0.1721], ["C", 0.0, 0.0, 0.1721], ["C", 0.1667, 0.3333, 0.1721], ["C", 0.3333, 0.6667, 0.1721], ["C", 0.3333, 0.1667, 0.1721], ["C", 0.5, 0.5, 0.1721], ["C", 0.6667, 0.8333, 0.1721], ["C", 0.5, 1.0, 0.1721], ["C", 0.6667, 0.3333, 0.1721], ["C", 0.8333, 0.6667, 0.1721], ["C", 0.8333, 0.1667, 0.1721], ["Si", 1.0, 0.5, 0.212], ["Si", 0.1667, 0.8333, 0.212], ["Si", 0.0, 0.0, 0.212], ["Si", 0.1667, 0.3333, 0.212], ["Si", 0.3333, 0.6667, 0.212], ["Si", 0.3333, 0.1667, 0.212], ["Si", 0.5, 0.5, 0.212], ["Si", 0.6667, 0.8333, 0.212], ["Si", 0.5, 1.0, 0.212], ["Si", 0.6667, 0.3333, 0.212], ["Si", 0.8333, 0.6667, 0.212], ["Si", 0.8333, 0.1667, 0.212], ["C", 0.1667, 0.6667, 0.2252], ["C", 0.3333, 0.0, 0.2252], ["C", 0.1667, 0.1667, 0.2252], ["C", 0.3333, 0.5, 0.2252], ["C", 0.5, 0.8333, 0.2252], ["C", 0.5, 0.3333, 0.2252], ["C", 0.6667, 0.6667, 0.2252], ["C", 0.8333, 0.0, 0.2252], ["C", 0.6667, 0.1667, 0.2252], ["C", 0.8333, 0.5, 0.2252], ["C", 0.0, 0.8333, 0.2252], ["C", 0.0, 0.3333, 0.2252], ["H", 0.1667, 0.6667, 0.2478], ["H", 0.3333, 0.0, 0.2478], ["H", 0.1667, 0.1667, 0.2478], ["H", 0.3333, 0.5, 0.2478], ["H", 0.5, 0.8333, 0.2478], ["H", 0.5, 0.3333, 0.2478], ["H", 0.6667, 0.6667, 0.2478], ["H", 0.8333, 0.0, 0.2478], ["H", 0.6667, 0.1667, 0.2478], ["H", 0.8333, 0.5, 0.2478], ["H", 0.0, 0.8333, 0.2478], ["H", 0.0, 0.3333, 0.2478], ["O", 0.0812, 0.9493, 0.6663], ["N", 0.1691, 0.9577, 0.9069], ["Ga", 0.4802, 0.3045, 0.7837], ["Ga", 0.2148, 0.1228, 0.7406], ["Ga", 0.8132, 0.5176, 0.9447], ["Ga", 0.8575, 0.0278, 0.6273], ["Ga", 0.9633, 0.7938, 0.6326], ["N", 0.268, 0.773, 0.6703], ["Ga", 0.942, 0.6319, 0.8346], ["O", 0.1814, 0.375, 0.8117], ["Ga", 0.1135, 0.0144, 0.8751], ["Ga", 0.5537, 0.0452, 0.8902], ["O", 0.5488, 0.229, 0.8095], ["O", 0.8451, 0.0124, 0.6661], ["N", 0.6558, 0.145, 0.6619], ["N", 0.2819, 0.9186, 0.8121], ["O", 0.9715, 0.6047, 0.9209], ["N", 0.0506, 0.9123, 0.7582], ["O", 0.4038, 0.7053, 0.8052], ["Ga", 0.1142, 0.932, 0.7956], ["Ga", 0.2014, 0.2072, 0.8127], ["O", 0.6466, 0.4702, 0.9211], ["Ga", 0.3166, 0.8402, 0.6321], ["O", 0.8123, 0.1852, 0.7119], ["Ga", 0.8701, 0.1151, 0.7986], ["O", 0.5472, 0.9126, 0.7723], ["O", 0.8191, 0.6633, 0.6579], ["Ga", 0.0029, 0.4381, 0.791], ["O", 0.3276, 0.6812, 0.965], ["O", 0.6145, 0.1761, 0.753], ["O", 0.9994, 0.5054, 0.9671], ["O", 0.8245, 0.1562, 0.9644], ["Ga", 0.523, 0.7019, 0.6288], ["Ga", 0.5051, 0.8052, 0.9427], ["O", 0.9553, 0.7893, 0.8158], ["O", 0.4763, 0.4809, 0.9645], ["O", 0.1682, 0.83, 0.9646], ["O", 0.8671, 0.8569, 0.7121], ["N", 0.0809, 0.5757, 0.8215], ["O", 0.6471, 0.8158, 0.9651], ["O", 0.6305, 0.589, 0.7076], ["O", 0.4823, 0.9994, 0.6124], ["N", 0.4964, 0.5091, 0.8681], ["N", 0.0168, 0.6844, 0.7064], ["Ga", 0.6099, 0.8055, 0.797], ["Ga", 0.7914, 0.2956, 0.6829], ["N", 0.1563, 0.8451, 0.6147], ["Ga", 0.2986, 0.3341, 0.9495], ["Ga", 0.6828, 0.5116, 0.6314], ["O", 0.6828, 0.7486, 0.7639], ["O", 0.3742, 0.776, 0.862], ["Ga", 0.2528, 0.3691, 0.7015], ["O", 0.0118, 0.056, 0.8083], ["Ga", 0.8663, 0.8951, 0.7514], ["Ga", 0.4083, 0.742, 0.6915], ["Ga", 0.9667, 0.2289, 0.7365], ["O", 0.6819, 0.7132, 0.8228], ["Ga", 0.5665, 0.5749, 0.745], ["Ga", 0.1703, 0.9959, 0.9453], ["O", 0.7561, 0.4776, 0.8372], ["Ga", 0.8356, 0.6713, 0.6977], ["O", 0.6825, 0.8543, 0.6103], ["Ga", 0.406, 0.0966, 0.8353], ["O", 0.2387, 0.708, 0.9128], ["O", 0.0225, 0.9999, 0.9643], ["O", 0.0007, 0.5113, 0.6104], ["N", 0.6857, 0.3294, 0.9633], ["Ga", 0.6913, 0.3478, 0.7383], ["Ga", 0.5349, 0.5358, 0.9068], ["Ga", 0.6658, 0.9935, 0.6776], ["Ga", 0.1988, 0.0414, 0.6305], ["N", 0.5669, 0.1171, 0.8552], ["O", 0.7368, 0.4147, 0.7033], ["Ga", 0.1465, 0.6516, 0.9476], ["N", 0.2612, 0.1643, 0.8493], ["O", 0.6044, 0.9601, 0.917], ["Ga", 0.0045, 0.3615, 0.6289], ["Ga", 0.9839, 0.0177, 0.6904], ["N", 0.351, 0.2044, 0.6133], ["Ga", 0.0989, 0.7613, 0.9005], ["O", 0.3799, 0.5386, 0.7581], ["O", 0.6216, 0.4435, 0.7598], ["O", 0.5708, 0.1789, 0.917], ["N", 0.254, 0.555, 0.7049], ["N", 0.845, 0.0642, 0.7592], ["Ga", 0.3576, 0.5195, 0.7976], ["Ga", 0.3259, 0.6353, 0.8881], ["Ga", 0.3216, 0.3409, 0.8722], ["O", 0.1529, 0.3414, 0.9658], ["Ga", 0.3659, 0.8471, 0.785], ["O", 0.5623, 0.9046, 0.711], ["N", 0.1706, 0.3568, 0.6148], ["Ga", 0.2365, 0.9269, 0.6839], ["N", 0.8539, 0.1848, 0.6129], ["N", 0.0974, 0.1835, 0.7148], ["N", 0.2822, 0.1797, 0.7785], ["O", 0.7369, 0.9624, 0.8187], ["O", 0.9293, 0.9513, 0.8667], ["O", 0.9796, 0.4168, 0.6667], ["Ga", 0.6646, 0.1343, 0.9465], ["Ga", 0.1024, 0.5931, 0.6858], ["Ga", 0.6579, 0.0347, 0.7428], ["O", 0.4611, 0.6555, 0.915], ["O", 0.0802, 0.748, 0.8618], ["O", 0.8338, 0.6663, 0.9664], ["O", 0.5452, 0.7864, 0.6629], ["N", 0.8882, 0.285, 0.818], ["O", 0.8276, 0.6563, 0.6073], ["Ga", 0.7076, 0.2709, 0.8333], ["O", 0.3556, 0.699, 0.6123], ["Ga", 0.3362, 0.3639, 0.6298], ["O", 0.4714, 0.4436, 0.8078], ["Ga", 0.2229, 0.5654, 0.744], ["Ga", 0.5352, 0.1803, 0.6385], ["Ga", 0.1132, 0.8042, 0.737], ["Ga", 0.5214, 0.4035, 0.6902], ["Ga", 0.076, 0.4111, 0.8413], ["O", 0.3903, 0.327, 0.7199], ["O", 0.2341, 0.742, 0.7559], ["O", 0.6683, 0.3444, 0.6108], ["N", 0.0374, 0.4142, 0.7544], ["Ga", 0.5234, 0.2896, 0.9403], ["O", 0.3495, 0.0505, 0.6554], ["O", 0.1957, 0.4382, 0.8714], ["Ga", 0.608, 0.5325, 0.8377], ["N", 0.3349, 0.1763, 0.9604], ["O", 0.5831, 0.3657, 0.6575], ["O", 0.3555, 0.3973, 0.6684], ["Ga", 0.8543, 0.8829, 0.8328], ["O", 0.3448, 0.3431, 0.912], ["O", 0.5032, 0.9864, 0.9658], ["N", 0.9961, 0.9793, 0.6142], ["N", 0.5181, 0.5309, 0.6149], ["Ga", 0.2354, 0.7591, 0.8385], ["O", 0.2593, 0.9914, 0.7201]]}, "structure_after_r2scan": {"lattice_angstrom": [[9.228, 5.328, 0.0], [-9.228, 5.328, 0.0], [0.0, 0.0, 47.515]], "sites_fractional": [["Si", 0.9999, 0.5037, 0.5767], ["Si", 0.1635, 0.8358, 0.5775], ["Si", 0.0011, 0.9982, 0.5774], ["Si", 0.1638, 0.3365, 0.5786], ["Si", 0.3343, 0.6699, 0.5764], ["Si", 0.3375, 0.1759, 0.5772], ["Si", 0.5041, 0.5071, 0.5769], ["Si", 0.6712, 0.8402, 0.5751], ["Si", 0.496, 0.0008, 0.5779], ["Si", 0.668, 0.3349, 0.5763], ["Si", 0.8319, 0.6653, 0.5732], ["Si", 0.8365, 0.1723, 0.5777], ["C", 0.1685, 0.6713, 0.5643], ["C", 0.3319, 0.0036, 0.5643], ["C", 0.1663, 0.1691, 0.5646], ["C", 0.3343, 0.5027, 0.5644], ["C", 0.5009, 0.8366, 0.5638], ["C", 0.5034, 0.3399, 0.5635], ["C", 0.6669, 0.6712, 0.5626], ["C", 0.837, 0.0046, 0.5637], ["C", 0.6649, 0.166, 0.5646], ["C", 0.8332, 0.4995, 0.5623], ["C", 0.9996, 0.8337, 0.5629], ["C", 0.0007, 0.3378, 0.5634], ["Si", 0.1671, 0.6675, 0.524], ["Si", 0.3329, 0.0006, 0.5242], ["Si", 0.1661, 0.1669, 0.5244], ["Si", 0.3333, 0.5001, 0.5241], ["Si", 0.5001, 0.8342, 0.5238], ["Si", 0.5004, 0.3346, 0.5238], ["Si", 0.6659, 0.667, 0.5231], ["Si", 0.8345, 0.0012, 0.5238], ["Si", 0.6661, 0.1662, 0.5243], ["Si", 0.8332, 0.499, 0.5232], ["Si", 0.0007, 0.8339, 0.5234], ["Si", 0.0002, 0.3339, 0.524], ["C", 0.1667, 0.5, 0.5106], ["C", 0.3333, 0.8333, 0.5106], ["C", 0.1667, 1.0, 0.5106], ["C", 0.3333, 0.3333, 0.5106], ["C", 0.5, 0.6667, 0.5106], ["C", 0.5, 0.1667, 0.5106], ["C", 0.6667, 0.5, 0.5106], ["C", 0.8333, 0.8333, 0.5106], ["C", 0.6667, 1.0, 0.5106], ["C", 0.8333, 0.3333, 0.5106], ["C", 0.0, 0.6667, 0.5106], ["C", 0.0, 0.1667, 0.5106], ["Si", 0.1667, 0.5, 0.4708], ["Si", 0.3333, 0.8333, 0.4708], ["Si", 0.1667, 1.0, 0.4708], ["Si", 0.3333, 0.3333, 0.4708], ["Si", 0.5, 0.6667, 0.4708], ["Si", 0.5, 0.1667, 0.4708], ["Si", 0.6667, 0.5, 0.4708], ["Si", 0.8333, 0.8333, 0.4708], ["Si", 0.6667, 1.0, 0.4708], ["Si", 0.8333, 0.3333, 0.4708], ["Si", 0.0, 0.6667, 0.4708], ["Si", 0.0, 0.1667, 0.4708], ["C", 0.1667, 0.6667, 0.4575], ["C", 0.3333, 0.0, 0.4575], ["C", 0.1667, 0.1667, 0.4575], ["C", 0.3333, 0.5, 0.4575], ["C", 0.5, 0.8333, 0.4575], ["C", 0.5, 0.3333, 0.4575], ["C", 0.6667, 0.6667, 0.4575], ["C", 0.8333, 0.0, 0.4575], ["C", 0.6667, 0.1667, 0.4575], ["C", 0.8333, 0.5, 0.4575], ["C", 0.0, 0.8333, 0.4575], ["C", 0.0, 0.3333, 0.4575], ["Si", 0.1667, 0.6667, 0.4178], ["Si", 0.3333, 0.0, 0.4178], ["Si", 0.1667, 0.1667, 0.4178], ["Si", 0.3333, 0.5, 0.4178], ["Si", 0.5, 0.8333, 0.4178], ["Si", 0.5, 0.3333, 0.4178], ["Si", 0.6667, 0.6667, 0.4178], ["Si", 0.8333, 0.0, 0.4178], ["Si", 0.6667, 0.1667, 0.4178], ["Si", 0.8333, 0.5, 0.4178], ["Si", 0.0, 0.8333, 0.4178], ["Si", 0.0, 0.3333, 0.4178], ["C", 1.0, 0.5, 0.4046], ["C", 0.1667, 0.8333, 0.4046], ["C", 0.0, 0.0, 0.4046], ["C", 0.1667, 0.3333, 0.4046], ["C", 0.3333, 0.6667, 0.4046], ["C", 0.3333, 0.1667, 0.4046], ["C", 0.5, 0.5, 0.4046], ["C", 0.6667, 0.8333, 0.4046], ["C", 0.5, 1.0, 0.4046], ["C", 0.6667, 0.3333, 0.4046], ["C", 0.8333, 0.6667, 0.4046], ["C", 0.8333, 0.1667, 0.4046], ["Si", 1.0, 0.5, 0.3648], ["Si", 0.1667, 0.8333, 0.3648], ["Si", 0.0, 0.0, 0.3648], ["Si", 0.1667, 0.3333, 0.3648], ["Si", 0.3333, 0.6667, 0.3648], ["Si", 0.3333, 0.1667, 0.3648], ["Si", 0.5, 0.5, 0.3648], ["Si", 0.6667, 0.8333, 0.3648], ["Si", 0.5, 1.0, 0.3648], ["Si", 0.6667, 0.3333, 0.3648], ["Si", 0.8333, 0.6667, 0.3648], ["Si", 0.8333, 0.1667, 0.3648], ["C", 0.1667, 0.6667, 0.3515], ["C", 0.3333, 0.0, 0.3515], ["C", 0.1667, 0.1667, 0.3515], ["C", 0.3333, 0.5, 0.3515], ["C", 0.5, 0.8333, 0.3515], ["C", 0.5, 0.3333, 0.3515], ["C", 0.6667, 0.6667, 0.3515], ["C", 0.8333, 0.0, 0.3515], ["C", 0.6667, 0.1667, 0.3515], ["C", 0.8333, 0.5, 0.3515], ["C", 0.0, 0.8333, 0.3515], ["C", 0.0, 0.3333, 0.3515], ["H", 0.1667, 0.6667, 0.329], ["H", 0.3333, 0.0, 0.329], ["H", 0.1667, 0.1667, 0.329], ["H", 0.3333, 0.5, 0.329], ["H", 0.5, 0.8333, 0.329], ["H", 0.5, 0.3333, 0.329], ["H", 0.6667, 0.6667, 0.329], ["H", 0.8333, 0.0, 0.329], ["H", 0.6667, 0.1667, 0.329], ["H", 0.8333, 0.5, 0.329], ["H", 0.0, 0.8333, 0.329], ["H", 0.0, 0.3333, 0.329], ["Si", 0.9963, 0.4961, 0.001], ["Si", 0.1647, 0.8294, 0.0007], ["Si", 0.0021, 0.9965, 0.9984], ["Si", 0.1613, 0.3327, 0.0006], ["Si", 0.3365, 0.6664, 0.0017], ["Si", 0.3334, 0.1643, 0.999], ["Si", 0.4951, 0.4943, 0.9992], ["Si", 0.6649, 0.8273, 0.999], ["Si", 0.5005, 0.995, 0.0006], ["Si", 0.6693, 0.3303, 0.0005], ["Si", 0.8312, 0.6629, 0.9995], ["Si", 0.8338, 0.161, 0.9995], ["C", 0.1667, 0.6639, 0.0132], ["C", 0.3324, 0.9973, 0.0124], ["C", 0.1672, 0.166, 0.0125], ["C", 0.3315, 0.498, 0.0135], ["C", 0.5011, 0.8308, 0.014], ["C", 0.5, 0.3297, 0.0126], ["C", 0.6636, 0.6613, 0.0126], ["C", 0.8342, 0.9948, 0.0121], ["C", 0.6668, 0.1625, 0.0136], ["C", 0.8324, 0.4979, 0.0138], ["C", 0.9991, 0.83, 0.013], ["C", 0.9961, 0.33, 0.0135], ["Si", 0.1665, 0.6662, 0.0532], ["Si", 0.3331, 0.0001, 0.0527], ["Si", 0.1669, 0.1665, 0.0525], ["Si", 0.3333, 0.4998, 0.0531], ["Si", 0.5007, 0.833, 0.0532], ["Si", 0.4998, 0.3326, 0.0526], ["Si", 0.6659, 0.6655, 0.0524], ["Si", 0.8336, 0.9988, 0.0522], ["Si", 0.6668, 0.1659, 0.0529], ["Si", 0.8329, 0.4995, 0.0531], ["Si", 0.9995, 0.8328, 0.0527], ["Si", 0.9989, 0.3324, 0.0531], ["C", 0.1667, 0.5, 0.0661], ["C", 0.3333, 0.8333, 0.0661], ["C", 0.1667, 1.0, 0.0661], ["C", 0.3333, 0.3333, 0.0661], ["C", 0.5, 0.6667, 0.0661], ["C", 0.5, 0.1667, 0.0661], ["C", 0.6667, 0.5, 0.0661], ["C", 0.8333, 0.8333, 0.0661], ["C", 0.6667, 1.0, 0.0661], ["C", 0.8333, 0.3333, 0.0661], ["C", 0.0, 0.6667, 0.0661], ["C", 0.0, 0.1667, 0.0661], ["Si", 0.1667, 0.5, 0.106], ["Si", 0.3333, 0.8333, 0.106], ["Si", 0.1667, 1.0, 0.106], ["Si", 0.3333, 0.3333, 0.106], ["Si", 0.5, 0.6667, 0.106], ["Si", 0.5, 0.1667, 0.106], ["Si", 0.6667, 0.5, 0.106], ["Si", 0.8333, 0.8333, 0.106], ["Si", 0.6667, 1.0, 0.106], ["Si", 0.8333, 0.3333, 0.106], ["Si", 0.0, 0.6667, 0.106], ["Si", 0.0, 0.1667, 0.106], ["C", 0.1667, 0.6667, 0.1193], ["C", 0.3333, 0.0, 0.1193], ["C", 0.1667, 0.1667, 0.1193], ["C", 0.3333, 0.5, 0.1193], ["C", 0.5, 0.8333, 0.1193], ["C", 0.5, 0.3333, 0.1193], ["C", 0.6667, 0.6667, 0.1193], ["C", 0.8333, 0.0, 0.1193], ["C", 0.6667, 0.1667, 0.1193], ["C", 0.8333, 0.5, 0.1193], ["C", 0.0, 0.8333, 0.1193], ["C", 0.0, 0.3333, 0.1193], ["Si", 0.1667, 0.6667, 0.159], ["Si", 0.3333, 0.0, 0.159], ["Si", 0.1667, 0.1667, 0.159], ["Si", 0.3333, 0.5, 0.159], ["Si", 0.5, 0.8333, 0.159], ["Si", 0.5, 0.3333, 0.159], ["Si", 0.6667, 0.6667, 0.159], ["Si", 0.8333, 0.0, 0.159], ["Si", 0.6667, 0.1667, 0.159], ["Si", 0.8333, 0.5, 0.159], ["Si", 0.0, 0.8333, 0.159], ["Si", 0.0, 0.3333, 0.159], ["C", 1.0, 0.5, 0.1721], ["C", 0.1667, 0.8333, 0.1721], ["C", 0.0, 0.0, 0.1721], ["C", 0.1667, 0.3333, 0.1721], ["C", 0.3333, 0.6667, 0.1721], ["C", 0.3333, 0.1667, 0.1721], ["C", 0.5, 0.5, 0.1721], ["C", 0.6667, 0.8333, 0.1721], ["C", 0.5, 1.0, 0.1721], ["C", 0.6667, 0.3333, 0.1721], ["C", 0.8333, 0.6667, 0.1721], ["C", 0.8333, 0.1667, 0.1721], ["Si", 1.0, 0.5, 0.212], ["Si", 0.1667, 0.8333, 0.212], ["Si", 0.0, 0.0, 0.212], ["Si", 0.1667, 0.3333, 0.212], ["Si", 0.3333, 0.6667, 0.212], ["Si", 0.3333, 0.1667, 0.212], ["Si", 0.5, 0.5, 0.212], ["Si", 0.6667, 0.8333, 0.212], ["Si", 0.5, 1.0, 0.212], ["Si", 0.6667, 0.3333, 0.212], ["Si", 0.8333, 0.6667, 0.212], ["Si", 0.8333, 0.1667, 0.212], ["C", 0.1667, 0.6667, 0.2252], ["C", 0.3333, 0.0, 0.2252], ["C", 0.1667, 0.1667, 0.2252], ["C", 0.3333, 0.5, 0.2252], ["C", 0.5, 0.8333, 0.2252], ["C", 0.5, 0.3333, 0.2252], ["C", 0.6667, 0.6667, 0.2252], ["C", 0.8333, 0.0, 0.2252], ["C", 0.6667, 0.1667, 0.2252], ["C", 0.8333, 0.5, 0.2252], ["C", 0.0, 0.8333, 0.2252], ["C", 0.0, 0.3333, 0.2252], ["H", 0.1667, 0.6667, 0.2478], ["H", 0.3333, 0.0, 0.2478], ["H", 0.1667, 0.1667, 0.2478], ["H", 0.3333, 0.5, 0.2478], ["H", 0.5, 0.8333, 0.2478], ["H", 0.5, 0.3333, 0.2478], ["H", 0.6667, 0.6667, 0.2478], ["H", 0.8333, 0.0, 0.2478], ["H", 0.6667, 0.1667, 0.2478], ["H", 0.8333, 0.5, 0.2478], ["H", 0.0, 0.8333, 0.2478], ["H", 0.0, 0.3333, 0.2478], ["O", 0.0682, 0.9274, 0.6667], ["N", 0.1478, 0.9237, 0.9076], ["Ga", 0.4575, 0.2655, 0.7827], ["Ga", 0.1712, 0.0741, 0.7431], ["Ga", 0.7957, 0.5066, 0.9433], ["Ga", 0.8525, 0.0188, 0.6273], ["Ga", 0.9599, 0.7859, 0.6325], ["N", 0.2595, 0.7608, 0.6702], ["Ga", 0.9165, 0.596, 0.8363], ["O", 0.1588, 0.3396, 0.8128], ["Ga", 0.089, 0.9691, 0.8748], ["Ga", 0.5381, 0.0224, 0.8919], ["O", 0.5233, 0.1903, 0.8092], ["O", 0.8349, 0.9968, 0.6661], ["N", 0.6399, 0.1278, 0.6627], ["N", 0.2574, 0.8827, 0.8129], ["O", 0.9048, 0.5589, 0.9121], ["N", 0.0229, 0.8748, 0.759], ["O", 0.3812, 0.6698, 0.8056], ["Ga", 0.0878, 0.8906, 0.7964], ["Ga", 0.179, 0.1715, 0.813], ["O", 0.6157, 0.4418, 0.9218], ["Ga", 0.3074, 0.8215, 0.6314], ["O", 0.8002, 0.1611, 0.7111], ["Ga", 0.8469, 0.078, 0.7987], ["O", 0.5253, 0.8793, 0.7728], ["O", 0.8175, 0.6481, 0.6576], ["Ga", 0.9803, 0.4022, 0.7919], ["O", 0.3375, 0.6798, 0.966], ["O", 0.5905, 0.1425, 0.752], ["O", 0.9983, 0.5081, 0.9662], ["O", 0.8319, 0.1559, 0.9652], ["Ga", 0.5201, 0.693, 0.6282], ["Ga", 0.5066, 0.7794, 0.9416], ["O", 0.9282, 0.7475, 0.8154], ["O", 0.467, 0.4718, 0.9652], ["O", 0.1691, 0.8239, 0.965], ["O", 0.858, 0.836, 0.7118], ["N", 0.0538, 0.5387, 0.8228], ["O", 0.6505, 0.8138, 0.9651], ["O", 0.6295, 0.5753, 0.7069], ["O", 0.473, 0.9892, 0.613], ["N", 0.4659, 0.4669, 0.8666], ["N", 0.005, 0.6598, 0.7067], ["Ga", 0.5853, 0.7647, 0.796], ["Ga", 0.7851, 0.2777, 0.6823], ["N", 0.1538, 0.8394, 0.615], ["Ga", 0.2925, 0.3227, 0.95], ["Ga", 0.6806, 0.502, 0.6308], ["O", 0.6544, 0.7076, 0.7625], ["O", 0.3405, 0.7285, 0.8623], ["Ga", 0.2371, 0.3491, 0.7017], ["O", 0.9888, 0.0203, 0.8087], ["Ga", 0.837, 0.8568, 0.7506], ["Ga", 0.3956, 0.7224, 0.6911], ["Ga", 0.9478, 0.1989, 0.7365], ["O", 0.6553, 0.6715, 0.8221], ["Ga", 0.5342, 0.5288, 0.7429], ["Ga", 0.162, 0.9824, 0.9453], ["O", 0.731, 0.4397, 0.8375], ["Ga", 0.8282, 0.6499, 0.6971], ["O", 0.6794, 0.8476, 0.6105], ["Ga", 0.3814, 0.0628, 0.8359], ["O", 0.1961, 0.6625, 0.9137], ["O", 0.02, 0.9943, 0.9645], ["O", 0.9996, 0.5064, 0.6108], ["N", 0.6803, 0.3247, 0.9641], ["Ga", 0.6657, 0.3122, 0.7364], ["Ga", 0.5052, 0.4985, 0.9047], ["Ga", 0.6547, 0.9769, 0.6776], ["Ga", 0.1965, 0.0334, 0.6304], ["N", 0.541, 0.088, 0.8567], ["O", 0.7378, 0.3966, 0.7039], ["Ga", 0.1638, 0.6505, 0.9514], ["N", 0.2347, 0.1254, 0.8494], ["O", 0.5687, 0.904, 0.9123], ["Ga", 0.0005, 0.3529, 0.6283], ["Ga", 0.9714, 0.9965, 0.6901], ["N", 0.3511, 0.196, 0.6136], ["Ga", 0.0606, 0.7218, 0.9022], ["O", 0.3549, 0.5092, 0.7589], ["O", 0.5998, 0.4064, 0.7594], ["O", 0.5808, 0.1638, 0.9182], ["N", 0.2392, 0.5357, 0.7051], ["N", 0.8233, 0.0312, 0.7589], ["Ga", 0.3332, 0.483, 0.7978], ["Ga", 0.2941, 0.5988, 0.89], ["Ga", 0.2895, 0.3017, 0.8723], ["O", 0.1527, 0.34, 0.9663], ["Ga", 0.3448, 0.8128, 0.7861], ["O", 0.548, 0.8824, 0.7109], ["N", 0.1666, 0.3485, 0.6147], ["Ga", 0.229, 0.915, 0.6839], ["N", 0.8493, 0.1766, 0.6134], ["N", 0.0868, 0.1593, 0.7157], ["N", 0.2576, 0.1428, 0.7787], ["O", 0.7129, 0.9216, 0.8178], ["O", 0.9034, 0.9019, 0.8664], ["O", 0.9738, 0.3993, 0.6666], ["Ga", 0.6736, 0.1457, 0.9504], ["Ga", 0.093, 0.5763, 0.6852], ["Ga", 0.6353, 0.0013, 0.7433], ["O", 0.4288, 0.6118, 0.9161], ["O", 0.0577, 0.7241, 0.8621], ["O", 0.8313, 0.6583, 0.9656], ["O", 0.5344, 0.7677, 0.663], ["N", 0.8636, 0.2471, 0.8184], ["O", 0.8235, 0.6523, 0.6074], ["Ga", 0.6822, 0.234, 0.8334], ["O", 0.3516, 0.6882, 0.6122], ["Ga", 0.3319, 0.3545, 0.6289], ["O", 0.4437, 0.4015, 0.8071], ["Ga", 0.2023, 0.5371, 0.7442], ["Ga", 0.5241, 0.1691, 0.6388], ["Ga", 0.0973, 0.7769, 0.737], ["Ga", 0.5092, 0.4019, 0.6877], ["Ga", 0.052, 0.3759, 0.842], ["O", 0.3947, 0.3469, 0.7201], ["O", 0.2112, 0.7111, 0.7571], ["O", 0.6669, 0.3376, 0.611], ["N", 0.021, 0.3815, 0.7556], ["Ga", 0.5124, 0.2654, 0.9409], ["O", 0.3399, 0.055, 0.6581], ["O", 0.1638, 0.3964, 0.8726], ["Ga", 0.58, 0.4901, 0.8367], ["N", 0.3284, 0.1644, 0.9604], ["O", 0.5791, 0.3575, 0.6576], ["O", 0.3384, 0.3775, 0.668], ["Ga", 0.827, 0.8411, 0.8324], ["O", 0.3152, 0.3101, 0.9116], ["O", 0.5089, 0.9914, 0.9662], ["N", 0.9953, 0.9748, 0.6148], ["N", 0.5146, 0.5217, 0.615], ["Ga", 0.2074, 0.7235, 0.8394], ["O", 0.2391, 0.9665, 0.7212]]}, "definitions": "The barrier for holes is the channel's valence edge less the insulator's, and that for electrons is the insulator's conduction edge less the channel's. By our own rule, the glass's valence edge passes over one filled level for every 20 anions, which in oxides usually puts it 0.2 to 0.7 eV under the highest, and with nitrogen can put it further. Its conduction edge passes over up to as many empty levels that are spread over fewer than ten atoms.", "run_times": ["r²SCAN and HSE06 on the channel's crystal (8 atoms): 8 s on 16 vCPUs (Intel Xeon).", "melt, quench and vibrations of the glass with PET-MAD, 6 runs (129 atoms): 2,944 to 3,300 s each on 4 vCPUs (AMD EPYC).", "r²SCAN relaxation of the glass in the DFT code, 6 runs (129 atoms): 248 to 1,184 s each on 16 vCPUs (Intel Xeon).", "levels of the glass in the DFT code, once with HSE06 and twice with dielectric-dependent PBE0, 6 runs (129 atoms): 490 to 1,210 s each on 16 vCPUs (AMD EPYC, Intel Xeon).", "melt and quench of the insulator on the channel with PET-MAD, 10 runs (303 atoms): 1,044 to 2,147 s each on 16 vCPUs (AMD EPYC).", "r²SCAN relaxation of the stack in the DFT code, 10 runs (399 atoms): 216 to 595 s each on 16 vCPUs (Intel Xeon)."]}